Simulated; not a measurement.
{"formula": "Zr2V4Ge3C3", "space_group": "C2/c", "property": "relaxed structure and formation energy", "method": {"name": "r²SCAN", "program": "dft", "known_error": "On alloys and other crystals with few anions or none in our tests, it missed measured formation enthalpies by 0.05 eV per atom and volumes by 1.5% on average. Its competing phases and elements may have used any of our builds. Put on one zero, their energies agreed within 0.13 meV per atom in nine of ten, but about one magnetic run in fifty ended in another state."}, "notes": ["A learned potential took the relaxation's first steps, and DFT finished it. No distortion of lower symmetry was looked for, except any that an order of spins or orbitals brings, so the crystal may be unstable against one.", "The hull is built from a list of measured and predicted phases of these elements, in the same method. Most of those were relaxed by a learned potential and then loosely by DFT, which in a few left the potential's cell as it was.", "In our tests the cohesive energies of 22 transition metals missed by 0.4 eV per atom on average, and a compound carries its elements' errors in proportion.", "The states at the Fermi level are averaged over about 0.1 eV.", "A label such as V1 counts that element's sites, in the structure's order.", "The formation energy is relative to ω-Zr (lower in r²SCAN than its usual form), bcc V, diamond Ge and graphite.", "Our list of phases has no other structure of this formula, so none was compared."], "structure": {"cell": {"a": 9.276, "b": 5.364, "c": 13.069, "beta": 104.17}, "sites": [["Zr", "8f", 0.0429, 0.0802, 0.8916], ["V", "8f", 0.1119, 0.4115, 0.08], ["V", "8f", 0.2245, 0.4213, 0.4198], ["Ge", "4e", 0, 0.5015, 0.25], ["Ge", "8f", 0.2081, 0.1225, 0.2521], ["C", "4c", 0.25, 0.25, 0], ["C", "8f", 0.0863, 0.2585, 0.4997]], "relaxed_in": "r²SCAN", "before_relaxation": {"source": "a calculated one from the Open Quantum Materials Database", "space_group": "C2/c", "cell": {"a": 9.295, "b": 5.382, "c": 13.15, "beta": 104.25}, "sites": [["Zr", "8f", 0.043, 0.0805, 0.8927], ["V", "8f", 0.1122, 0.412, 0.08], ["V", "8f", 0.224, 0.4212, 0.4198], ["Ge", "4e", 0, 0.508, 0.25], ["Ge", "8f", 0.206, 0.1226, 0.2524], ["C", "4c", 0.25, 0.25, 0], ["C", "8f", 0.0864, 0.2589, 0.4995]]}}, "values": {"formation_energy_eV_per_atom": -0.645, "energy_above_hull_meV_per_atom": 46, "cohesive_energy_eV_per_atom": 6.02, "band_gap_eV": 0.0, "states_at_fermi_level_per_eV_per_atom": 0.61, "unenhanced_sommerfeld_coefficient_mJ_per_K2_per_mol_of_atoms": 1.44, "density_g_per_cm3": 6.74, "volume_Å3_per_atom": 13.13, "magnetic_order": "none", "dimensions_of_bonding": 3, "is_polar": false, "nearest_neighbours_Å": {"V–C": 2.03, "Zr–C": 2.28, "V–Ge": 2.66}, "neighbours": {"Zr": "3 C at 2.28 Å, 3 Ge (1 at 2.83 and 2 at 2.87 Å), 8 V at 2.97 to 3.15 Å and 2 Zr at 3.24 and 3.59 Å [2 more Ge at 3.57 to 3.60 Å]", "V1 and V2": "3 C at 2.03 to 2.05 Å, 3 Ge at 2.66 to 2.72 Å, 5 V at 2.71 to 3.13 Å and 4 Zr at 2.97 to 3.15 Å", "Ge1 and Ge2": "4 V at 2.66 to 2.72 Å, 4 Ge at 2.79 to 2.80 Å and 2 Zr at 2.83 to 2.87 Å", "C1 and C2": "4 V at 2.03 to 2.05 Å and 2 Zr at 2.28 Å [CV₄Zr₂ octahedron, angles 83 to 100°]"}, "lowest_mixture_of_other_formulas": [{"formula": "V6C5", "space_group": "P3_112", "share_of_atoms": 0.55, "formation_energy_eV_per_atom": -0.662, "structure_is_from": "the Materials Project"}, {"formula": "ZrGe2", "space_group": "Cmcm", "share_of_atoms": 0.183, "formation_energy_eV_per_atom": -0.625, "structure_is_from": "the Materials Project"}, {"formula": "ZrGe", "space_group": "Pnma", "share_of_atoms": 0.167, "formation_energy_eV_per_atom": -0.875, "structure_is_from": "the Materials Project"}, {"formula": "Zr2V3Ge4", "space_group": "Pnma", "share_of_atoms": 0.1, "formation_energy_eV_per_atom": -0.672, "structure_is_from": "the Materials Project"}], "energy_above_that_mixture_meV_per_atom": 46}, "notes_on_the_results": {"notes": ["Through its 3 C, Zr shares edges with 1 Zr and 2 V, and corners with 1 Zr (Zr–C–Zr 180°) and 8 V. Through its 3 C, each V shares edges with 1 Zr and 2 V, and corners with 4 Zr and 5 V (V–C–V 96 to 180°). That count leaves out Ge.", "No lower state came from starting with parallel or opposed spins."]}, "run_times": {"relaxation_and_ground_state": ["The learned potential PET-OMat, first guess at the structure, which DFT may not use (24 atoms): 9 s on 4 vCPUs (Intel Xeon).", "r²SCAN single point, 12 runs: from 8 s (24 atoms, 120 k-points, light settings) to 61 s (24 atoms, 120 k-points, spin-polarised, light settings) on 16 vCPUs (Intel Xeon), summing to 6.4 min.", "r²SCAN relaxation (24 atoms, 144 k-points, 6 steps): 36 s on 16 vCPUs (Intel Xeon).", "r²SCAN single point with band energies (24 atoms, 160 k-points, bands at 219 k-points): 21 s on 16 vCPUs (AMD EPYC).", "Together these used 2.0 vCPU-hours."]}}